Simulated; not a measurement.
{"formula": "Cs2TlMnBr6", "space_group": "Fm-3m", "property": "band gap", "method": {"name": "HSE06, without phonons or spin–orbit coupling", "program": "dft", "known_error": "In our tests HSE06 left no gap in two magnets that are measured to have one of about 1 eV or more."}, "notes": ["The calculation keeps the crystal's symmetry, so it could miss a gap that needs orbitals or charges to order, or atoms to pair.", "The remaining notes are on the crystal's structure and ground state.", "r²SCAN+U+rVV10 can choose the wrong magnetic order, or give one to a crystal that really has none."], "caution": "The crystal's structure or ground state is in some doubt; see the notes after the results.", "structure": {"cell": {"a": 11.117}, "sites": [["Cs", "8c", 0.25, 0.25, 0.25], ["Tl", "4a", 0, 0, 0], ["Mn", "4b", 0.5, 0.5, 0.5], ["Br", "24e", 0.264, 0, 0]], "relaxed_in": "r²SCAN+U+rVV10 (U = 1.7 eV on Mn)", "starting_structure": "a calculated one from the Alexandria database"}, "values": {"band_gap_eV": 0.0, "sizes_of_the_largest_moments_within_atomic_spheres_μB": {"Mn": 4.39}}, "ground_state": {"method": "r²SCAN+U+rVV10", "program": "dft", "energy_above_hull_meV_per_atom": 35, "band_gap_eV": 0.0, "band_gap_with_spin_orbit_eV": 0.0, "magnetic_order": "antiferromagnetic"}, "notes_on_the_results": {"notes": ["The valence and conduction bands overlap, by at least 0.31 eV.", "The remaining notes are on the crystal's structure and ground state.", "In its magnetic order, a distortion strains the crystal by up to 0.2%, which is averaged out in the structure that is given.", "The crystal comes out as a metal with its U, which suits insulators: a U favours moments, and an order of charges or orbitals that would open a gap can be missed."]}, "run_times": {"this_property": ["HSE06 single point with band energies, 2 runs (20 atoms, 32 k-points, bands at 2 k-points, spin-polarised): 85 s to 1.8 min each on 32 vCPUs (Intel Xeon).", "PBEsol+U single point, 2 runs (20 atoms, 4 k-points, spin-polarised): 13 to 30 s each on 4 vCPUs (Intel Xeon).", "PBEsol+U search for the lowest filling of the orbitals (20 atoms, 4 k-points, spin-polarised, light settings): 17 s on 4 vCPUs (Intel Xeon).", "Together these used 1.8 vCPU-hours."]}}